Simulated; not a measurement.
{"formula": "Mg4PdAg", "space_group": "P4/mmm", "property": "orbital make-up of the electronic states", "method": {"name": "r²SCAN, with Löwdin's projections of the states", "program": "our DFT code", "known_error": "In our tests on 61 crystals, our DFT code and VASP agreed within 0.05 eV on a centre and 1 point on a share nine times in ten, but another choice of orbitals often changes a share by 10 to 60% of itself, and typically moves a centre by 0.1 eV, or by 0.3 for an early metal's d and 0.7 for a metal's p."}, "notes": ["Our DFT code projects the states on free atoms' orbitals, made orthogonal by Löwdin's method, and our own script averages over energy, so counts and shares are approximate.", "A shell's centre is the mean energy of the middle 80% of its filled states, over all its element's atoms, and its marks are the means around their 10% and 90% points. Its count includes its share of the bonds, so a formally empty shell has one too.", "Energies are from the Fermi level, and states are counted down to −12 eV. A shell may have gaps between its marks, so its centre is a mean and needn't be a level. Weight in a distant band can pull a mark far out, and the centre too.", "Densities of states are of both spins, and are converged to about 5%, except beside narrow peaks and in dips. Those at the Fermi level are averaged over about 0.1 eV, so beside a steep edge they take in its tail."], "caution": "Some of these results are doubtful; see the notes after them.", "structure": {"cell": {"a": 3.327, "c": 9.983}, "sites": [["Mg", "2g", 0, 0, 0.341], ["Mg", "2h", 0.5, 0.5, 0.1429], ["Pd", "1a", 0, 0, 0], ["Ag", "1d", 0.5, 0.5, 0.5]], "relaxed_in": "r²SCAN", "starting_structure": "a calculated one from the Alexandria database"}, "values": {"filled_shells": {"Pd 4d": {"electrons_per_atom": 9.7, "centre_eV": -3.18, "lower_mark_eV": -4.1, "upper_mark_eV": -2.2}, "Ag 4d": {"electrons_per_atom": 9.9, "centre_eV": -5.45, "lower_mark_eV": -6.0, "upper_mark_eV": -4.8}}, "states_at_the_fermi_level_per_eV_per_atom": 0.28, "mean_states_per_eV_per_atom_in_ranges_from_the_fermi_level": {"−1.5 to 0 eV": 0.35, "−0.3 to 0 eV": 0.3, "0 to 0.3 eV": 0.27, "0 to 1.5 eV": 0.25}, "shares_at_the_fermi_level_percent": {"Pd 4d": 7, "Ag 4d": 1, "the rest": 91}, "states_at_the_fermi_level_per_eV_per_atom_of_its_element": {"Pd 4d": 0.12, "Ag 4d": 0.022}}, "ground_state": {"method": "r²SCAN", "program": "our DFT code", "energy_above_hull_meV_per_atom": 22, "magnetic_order": "none"}, "notes_on_the_results": {"notes": ["Within 1.5 eV of the Fermi level the density of states, per eV and atom and averaged over about 0.1 eV, is highest (0.39) at −0.80 eV. Within 1.5 eV of the Fermi level it is lowest (0.21) at +1.30 eV.", "The rest of the states lies in shells that aren't named, such as most elements' outer s, or in no orbital, as between the atoms. At the Fermi level it is so large that the named shells are a poor description. Most metals' empty p shells aren't projected on, so their neighbours' counts and shares take in part of that weight.", "The remaining notes are on the crystal's structure and ground state.", "The crystal lies 22 meV per atom above another structure of this formula, one built by analogy with a form of Tm₄PdAg, in space group F-43m."]}, "run_times": {"this_property": ["Our DFT code, r²SCAN single point with density of states (6 atoms, 484 k-points, 2,800-point k-mesh for the density of states): 15 s on 4 vCPUs (AMD EPYC)."]}}